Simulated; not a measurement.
{"formula": "Y2ZnGa2", "space_group": "P4/mbm", "property": "plasma frequency and Fermi velocity", "method": {"name": "r²SCAN", "program": "The DFT code and BoltzTraP2 26.3.1", "known_error": "In our tests on 28 metals, its plasma frequencies missed the measured ones by 13% in the median and were mostly too high, most of all in the magnets Fe and FeSn, at 1.7 and 2.6 times the measured."}, "notes": ["BoltzTraP2 interpolated the bands from 1595 irreducible k-points. The sums over the Fermi surface are at 300 K, without spin–orbit coupling. The plasma frequency is Drude's, unscreened. All electrons are taken to have one mean free path λ, which isn't calculated. Correlations that make electrons heavier are left out."], "structure": {"cell": {"a": 6.918, "c": 4.495}, "sites": [["Y", "4g", 0.1715, 0.6715, 0], ["Zn", "2b", 0, 0, 0.5], ["Ga", "4h", 0.367, 0.867, 0.5]], "relaxed_in": "r²SCAN", "starting_structure": "a calculated one from the Alexandria database"}, "values": {"plasma_frequency_eV": 3.65, "rms_fermi_velocity_1e5_m_per_s": 5.29, "resistivity_times_mean_free_path_1e-16_ohm_m2": 20.5, "lowest_plasma_frequency_eV": 3.42, "highest_plasma_frequency_eV": 3.75, "resistivity_times_mean_free_path_along_best_axis_1e-16_ohm_m2": 20.4, "resistivity_times_mean_free_path_along_worst_axis_1e-16_ohm_m2": 20.7}, "ground_state": {"method": "r²SCAN", "program": "dft", "energy_above_hull_meV_per_atom": 89, "magnetic_order": "none"}, "notes_on_the_results": {"notes": ["The plasma frequency is 3.75 eV in the ab plane and 3.42 along c, with a root mean square of 3.65. On their own k-mesh, these sums have 0.39 states per eV and atom at the Fermi level.", "The resistivity times λ is 20.4 × 10⁻¹⁶ Ω m² in the ab plane and 20.7 along c, with a harmonic mean of 20.5.", "The remaining notes are on the crystal's structure and ground state.", "Another structure of this formula, one from Alexandria in space group C2/m, lies 66 meV per atom below the crystal."]}, "run_times": {"this_property": ["r²SCAN single point with band energies (10 atoms, 192 k-points, bands at 48 k-points): 25 s on 4 vCPUs (Intel Xeon).", "r²SCAN single point with band energies, 8 runs (10 atoms, 192 k-points): from 7 s (bands at 110 k-points) to 27 s (bands at 1,595 k-points) on 16 vCPUs, summing to 1.8 min.", "BoltzTraP2, band interpolation and Boltzmann transport, 5 runs (10 atoms): from 4 s (6 bands, 48 irreducible k-points) to 21 s (8 bands, 1,595 irreducible k-points) on 4 vCPUs (AMD EPYC), summing to 44 s.", "Together these used 34 vCPU-minutes."]}}